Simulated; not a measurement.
{"formula": "Tl3CdNp2O9", "space_group": "P-3m1", "property": "plasma frequency and Fermi velocity", "method": {"name": "r²SCAN+U (U = 1 eV on Np)", "program": "The DFT code and BoltzTraP2 26.3.1", "known_error": "In our tests on 28 metals, its plasma frequencies missed the measured ones by 13% in the median and were mostly too high, most of all in the magnets Fe and FeSn, at 1.7 and 2.6 times the measured."}, "notes": ["BoltzTraP2 interpolated the bands from 362 irreducible k-points. The sums over the Fermi surface are at 300 K, without spin–orbit coupling. The plasma frequency is Drude's, unscreened. All electrons are taken to have one mean free path λ, which isn't calculated. Correlations that make electrons heavier are left out.", "In reality an actinide's 5f bands are much changed by spin–orbit coupling and by correlation, which are left out, so these figures are only a rough guide wherever those bands reach the Fermi level.", "These figures depend on the U, and this method can leave a real Mott insulator metallic.", "These are the figures of the magnetic order that is given, and can change much with that order.", "The remaining notes are on the crystal's structure and ground state.", "The ground state's moments on neptunium are the spins alone, without the orbital moments that spin–orbit coupling brings. The real moments on neptunium, and their order, may be quite different, or they may vanish.", "r²SCAN+U can choose the wrong magnetic order, or give one to a crystal that really has none."], "caution": "The crystal's structure or ground state is in some doubt; see the notes after the results.", "structure": {"cell": {"a": 6.03, "c": 7.445}, "sites": [["Tl", "1a", 0, 0, 0], ["Tl", "2d", "1/3", "2/3", 0.3536], ["Cd", "1b", 0, 0, 0.5], ["Np", "2d", "1/3", "2/3", 0.8338], ["O", "3e", 0.5, 0, 0], ["O", "6i", 0.1757, 0.8243, 0.681]], "relaxed_in": "r²SCAN+U (U = 1 eV on Np)", "starting_structure": "a calculated one from the Alexandria database"}, "values": {"plasma_frequency_eV": 1.36, "rms_fermi_velocity_1e5_m_per_s": 1.74, "resistivity_times_mean_free_path_1e-16_ohm_m2": 50.0, "lowest_plasma_frequency_eV": 0.99, "highest_plasma_frequency_eV": 1.51, "resistivity_times_mean_free_path_along_best_axis_1e-16_ohm_m2": 41.2, "resistivity_times_mean_free_path_along_worst_axis_1e-16_ohm_m2": 87.5}, "ground_state": {"method": "r²SCAN+U", "program": "dft", "energy_above_hull_meV_per_atom": 99, "magnetic_order": "antiferromagnetic"}, "notes_on_the_results": {"notes": ["The plasma frequency is 1.51 eV in the ab plane and 0.99 along c, with a root mean square of 1.36. On their own k-mesh, these sums have 0.36 states per eV and atom at the Fermi level.", "The resistivity times λ is 41.2 × 10⁻¹⁶ Ω m² in the ab plane and 87.5 along c, with a harmonic mean of 50.0.", "The remaining notes are on the crystal's structure and ground state.", "The ground state's Fermi level lies about 0.3 eV below a gap of about 1.9 eV, with 2 holes between them for every 30 atoms.", "The crystal comes out as a metal with its U, which suits insulators: a U favours moments, and an order of charges or orbitals that would open a gap can be missed."]}, "run_times": {"this_property": ["r²SCAN+U single point with band energies, 6 runs (30 atoms, 243 k-points, spin-polarised): from 88 s (bands at 31 k-points) to 10 min (bands at 320 k-points) on 16 vCPUs (Intel Xeon), summing to 24 min.", "BoltzTraP2, band interpolation and Boltzmann transport, 3 runs (30 atoms, 18 bands): from 4 s (31 irreducible k-points) to 6 s (362 irreducible k-points) on 4 vCPUs (AMD EPYC), summing to 14 s.", "Together these used 6.4 vCPU-hours."]}}